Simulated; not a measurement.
{"formula": "Mn2Rh5GeB2", "space_group": "P4/mbm", "property": "altermagnetism and spin splitting", "method": {"name": "r²SCAN", "program": "dft", "known_error": "Its classing of a given order agreed with a second analysis for all 137 antiferromagnets in our tests, so it is as sure as the calculated order and structure."}, "notes": ["The remaining notes are on the crystal's structure and ground state.", "r²SCAN can give a metal moments that are too large, or that the real one lacks, and can choose the wrong order."], "structure": {"cell": {"a": 9.297, "c": 2.892}, "sites": [["Mn", "4g", 0.1753, 0.6753, 0], ["Rh", "2c", 0, 0.5, 0.5], ["Rh", "8j", 0.072, 0.2127, 0.5], ["Ge", "2a", 0, 0, 0], ["B", "4g", 0.3746, 0.8746, 0]], "relaxed_in": "r²SCAN", "starting_structure": "a calculated one from the Alexandria database"}, "values": {"is_altermagnet": false, "largest_spin_moment_within_a_sphere_μB": 4.13, "best_other_order_less_best_altermagnet_meV_per_magnetic_atom": -60}, "ground_state": {"method": "r²SCAN", "program": "dft", "energy_above_hull_meV_per_atom": 0, "magnetic_order": "antiferromagnetic"}, "notes_on_the_results": {"notes": ["In the calculated order, spins are opposed in all of the Mn–Mn pairs at 2.89 Å. The real crystal's pattern can be another.", "It isn't an altermagnet, since a translation takes one spin's atoms to the other's, which makes the two spins' bands the same at every k-point. Of the orders that were searched, the best altermagnet lies 60 meV per Mn higher. That compares the best order of each sort on the structure and k-points of the search's rougher runs, and so leaves out what each gains by relaxing."]}}